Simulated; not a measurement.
{"formula": "Tl2AgIn3F12", "space_group": "R-3m", "property": "effective masses", "method": {"name": "r²SCAN without spin–orbit coupling or phonons, as the bare bands' conductivity masses, averaged over each edge's carriers at 300 K", "program": "The DFT code and BoltzTraP2 26.3.1", "known_error": "We have no test on bands as narrow as its holes', whose masses depend strongly on the functional, and whose real carriers often hop as small polarons, while in our tests the electrons' masses of 12 semiconductors were 8% off HSE06's."}, "notes": ["A carrier's mass is the harmonic mean over directions.", "The distance to the next band is the least at one k-point, among the states within 0.1 eV of the edge.", "A density-of-states mass gives the effective density of states at 300 K, and can lie under the conductivity mass where a band isn't parabolic.", "Spin–orbit coupling on its heavy atoms can change the masses markedly.", "Coordinates of k are in the reciprocal axes of the conventional cell.", "The remaining notes are on the crystal's structure and ground state.", "r²SCAN puts Cu's and Ag's filled d levels too high, so such a compound's gap is typically 1 to 2 eV too narrow, and can close.", "With spin–orbit coupling a gap in r²SCAN is usually too narrow, so it needn't be nearer the real one than the gap without."], "caution": "Some of these results are doubtful; see the notes after them.", "structure": {"cell": {"a": 7.961, "c": 17.052}, "sites": [["Tl", "6c", 0, 0, 0.3759], ["Ag", "3a", 0, 0, 0], ["In", "9d", 0.5, 0, 0.5], ["F", "18h", 0.1265, 0.8735, 0.1534], ["F", "18h", 0.1515, 0.8485, 0.7148]], "relaxed_in": "r²SCAN", "starting_structure": "a calculated one from the Alexandria database"}, "values": {"electron_mass_mₑ": 1.8, "electron_masses_by_direction_mₑ": {"in the ab plane": 2.4, "along c": 1.3}, "electron_density_of_states_mass_mₑ": 6.4, "effective_density_of_conduction_states_at_300_K_per_cm3": 4e+20, "conduction_bottom_at": "near k = (0.38, 0, 0.24)", "distance_to_the_next_conduction_band_eV": 1.14, "hole_mass_mₑ": 27, "hole_masses_by_direction_mₑ": {"in the ab plane": 27, "along c": 26}, "hole_density_of_states_mass_mₑ": 19, "effective_density_of_valence_states_at_300_K_per_cm3": 2e+21, "valence_top_at": "zone-boundary point k = (0.5, 0, 0.5)", "distance_to_the_next_valence_band_eV": 0.0}, "ground_state": {"method": "r²SCAN", "program": "dft", "energy_above_hull_meV_per_atom": 38, "magnetic_order": "none"}, "notes_on_the_results": {"notes": ["The conduction band comes within 0.02 eV of its bottom at the zone-boundary point k = (0.5, 0, 0.5) too.", "HSE06 puts the conduction bottom at zone-boundary point k = (0, 0, 1.5), so the electrons' masses may differ from these."]}, "run_times": {"this_property": ["r²SCAN single point with band energies, 3 runs (18 atoms, 50 k-points): from 12 s (bands at 1 k-point) to 22 s (bands at 31 k-points) on 4 vCPUs (Intel Xeon), summing to 47 s.", "r²SCAN single point with band energies, 3 runs (18 atoms, 50 k-points): from 18 s (bands at 179 k-points) to 41 s (bands at 320 k-points) on 16 vCPUs (Intel Xeon), summing to 95 s.", "BoltzTraP2, band interpolation and Boltzmann transport (18 atoms, 3 bands, 184 irreducible k-points): 7 s on 4 vCPUs (Intel Xeon).", "Together these used 29 vCPU-minutes."]}}